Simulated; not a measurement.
{"formula": "Sc5Mg2NiPd2", "space_group": "P4/mbm", "property": "orbital make-up of the electronic states", "method": {"name": "r²SCAN, with Löwdin's projections of the states", "program": "our DFT code", "known_error": "In our tests on 61 crystals, our DFT code and VASP agreed within 0.05 eV on a centre and 1 point on a share nine times in ten, but another choice of orbitals often changes a share by 10 to 60% of itself, and typically moves a centre by 0.1 eV, or by 0.3 for an early metal's d and 0.7 for a metal's p."}, "notes": ["Our DFT code projects the states on free atoms' orbitals, made orthogonal by Löwdin's method, and our own script averages over energy, so counts and shares are approximate.", "A shell's centre is the mean energy of the middle 80% of its filled states, over all its element's atoms, and its marks are the means around their 10% and 90% points. Its count includes its share of the bonds, so a formally empty shell has one too.", "Energies are from the Fermi level, and states are counted down to −12 eV, or −17 for Sc 3d. A shell may have gaps between its marks, so its centre is a mean and needn't be a level. Weight in a distant band can pull a mark far out, and the centre too.", "Densities of states are of both spins, and are converged to about 5%, except beside narrow peaks and in dips. Those at the Fermi level are averaged over about 0.1 eV, so beside a steep edge they take in its tail.", "The rest of the states lies in shells that aren't named, such as most elements' outer s, or in no orbital, as between the atoms. Most metals' empty p shells aren't projected on, so their neighbours' counts and shares take in part of that weight.", "The d shell of Sc is wide enough to take in part of the neighbours' states, so its weight in the filled states and at the Fermi level can be too high."], "values": {"filled_shells": {"Sc 3d": {"electrons_per_atom": 1.9, "centre_eV": -1.63, "lower_mark_eV": -4.0, "upper_mark_eV": -0.2}, "Ni 3d": {"electrons_per_atom": 8.9, "centre_eV": -2.08, "lower_mark_eV": -2.6, "upper_mark_eV": -1.4}, "Pd 4d": {"electrons_per_atom": 9.3, "centre_eV": -3.84, "lower_mark_eV": -4.4, "upper_mark_eV": -3.0}}, "states_at_the_fermi_level_per_eV_per_atom": 0.73, "mean_states_per_eV_per_atom_in_ranges_from_the_fermi_level": {"−1.5 to 0 eV": 0.63, "−0.3 to 0 eV": 0.81, "0 to 0.3 eV": 0.61, "0 to 1.5 eV": 0.89}, "shares_at_the_fermi_level_percent": {"Sc 3d": 64, "Ni 3d": 5, "Pd 4d": 2, "the rest": 29}, "states_at_the_fermi_level_per_eV_per_atom_of_its_element": {"Sc 3d": 0.93, "Ni 3d": 0.37, "Pd 4d": 0.087}}, "structure": {"cell": {"a": 11.14, "c": 3.282}, "sites": [["Sc", "2c", 0, 0.5, 0.5], ["Sc", "8j", 0.0606, 0.188, 0.5], ["Mg", "4g", 0.1773, 0.6773, 0], ["Ni", "2a", 0, 0, 0], ["Pd", "4g", 0.3657, 0.8657, 0]], "relaxed_in": "r²SCAN", "starting_structure": "a calculated one from the Alexandria database"}, "ground_state": {"method": "r²SCAN", "program": "our DFT code", "energy_above_hull_meV_per_atom": 37, "magnetic_order": "none"}, "notes_on_the_results": {"notes": ["Within 1.5 eV of the Fermi level the density of states, per eV and atom and averaged over about 0.1 eV, is highest (1.21) at +0.85 eV. Within 1.5 eV of the Fermi level it is lowest (0.45) at −0.65 eV."]}, "run_times": {"this_property": ["Our DFT code, r²SCAN single point with density of states (20 atoms, 176 k-points, 720-point k-mesh for the density of states): 70 s on 16 vCPUs (Intel Xeon)."]}}